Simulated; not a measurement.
{"material": "amorphous SiO₂/largely crystalline HfO₂ with an oxide layer of 75% Ge and 25% Sc", "family": "dipole layers between amorphous silica and largely crystalline hafnia", "design": {"dopant": "Ge", "codopant": "Sc", "share": 25}, "added_cations_1e14_per_cm2": {"Ge": 5.44, "Sc": 1.81}, "method": "Learned potentials made this structure. NEP89 quenched the two films, and PET-MAD relaxed them, and then, with every mass set to 25 u, melted the middle of the stack at 5000 K, held it at 3200 K for 4.5 ps, cooled it to 1400 K in 9 ps and then to 100 K, and relaxed it. r²SCAN at 500 eV (PAW, Γ point, dipole correction) then relaxed it for up to 12 steps, towards 0.12 eV/Å. Atoms tagged 0 stayed where the potentials put them, and those tagged 2 moved as one body. The undoped stacks' and crystalline oxides' values were calculated beforehand in the DFT code, with the same PAW files. A threshold shift is the vacuum step of a blank, which is the same stack with a layer of HfO₂, less this stack's.", "check_against_measurements": "This method missed its check: for six elements, differences between mean shifts were 0.32 V off, where 0.25 was allowed and predicting no change gives 0.44. That supports a large change's direction, and not its size. The other quantities are unchecked. No measured shift was compared for Ge. Measured with Sc alone, in other stacks: −0.05 V for a whole film of its oxide, with fixed charge taken out (Adachi et al., ECS Transactions 11(4), 157, 2007).", "limits": "There is no silicon channel, gate metal or fixed charge, and the layer was put at the interface by hand. The potentials have no explicit long-range electrostatics. PET-MAD's energies favour large dipoles more than r²SCAN's do, so it probably exaggerates differences between layers. The slab's free faces can set its gap. The melt's height is fixed by an assumed volume for each oxide, which the added thickness mostly repeats.", "note": "This is one small glass. Its step scatters from glass to glass by 0.6 to 1.2 V, depending on the layer, so only the mean of many is a prediction. A state's shares are as the DFT code divides it among the atoms, and another division would give other shares.", "zero_of_the_shifts": "The blank only adds HfO₂ to HfO₂, which should shift nothing, yet its vacuum step lies 0.26 ± 0.05 V from that of the stack with no layer, for an unknown cause. So the zero of these shifts is unsure by about that much, and those from the blank were mostly more negative than the measured ones. This layer's mean shift is negative from the blank and positive from the stack with no layer, so the calculation doesn't show which way it moves a threshold.", "threshold_shift_of_all_cells_V": {"mean": -0.176, "standard_error": 0.079, "cells": 125, "mean_from_the_stack_with_no_layer": 0.093}, "r2SCAN": {"vacuum_step_hafnia_less_silica_eV": -2.092, "slab_gap_eV": 4.282, "highest_filled_state_shares": {"Si": 0.02, "O": 0.95, "Hf": 0.0, "Ge": 0.0, "Sc": 0.01}, "lowest_empty_state_shares": {"Si": 0.0, "O": 0.5, "Hf": 0.13, "Ge": 0.21, "Sc": 0.15}, "threshold_shift_V": 0.845, "largest_force_left_eV_per_angstrom": 0.105, "dopants": {"Ge": {"effective_coordination_number": 4.39, "oxygen_bond_angstrom": 1.794, "share_of_its_oxygens_on_Si": 0.09, "share_of_its_oxygens_on_Hf": 0.68}, "Sc": {"effective_coordination_number": 4.14, "oxygen_bond_angstrom": 2.048, "share_of_its_oxygens_on_Si": 0.11, "share_of_its_oxygens_on_Hf": 0.56}}, "Si_O_Si_bridges": 46, "oxygens_on_one_Si": 4, "O_O_bonds": 0}, "structure_from_the_learned_potentials": {"cell_angstrom": [10.5, 10.5, 29.0], "elements": "Si O O O O O O Si O Si O O Si O Si Si O O O O O O O Si O Si Si Si O Si O O Si O Si O O O Si Si O O O O O O Si Si O O O O O O Si Si O O O O O Si Si O O O O Si O Si O Si Hf O O Hf O O Hf Hf Hf O O Hf O O Hf O O O O O O Hf Hf O O Hf O O O O O O O O Hf O O Hf O O Hf Hf O O Hf O O O O O O Hf O Hf O O O Hf O O O Hf Hf Hf Hf O O O O O Hf Hf O O O Ge O O O O O Ge O O Ge O Ge O O Sc O Ge O Sc Ge", "tags": "11101010101011101001100101010110001111101001011000011100110100110100000121111222111222112121221211121112111222122122121122212111121221212121222211111111111111111111111", "positions_angstrom": [[7.393, 4.104, 11.957], [2.594, 10.288, 11.317], [0.294, 5.517, 14.121], [4.388, 4.452, 6.126], [2.423, 7.612, 11.536], [7.135, 4.186, 6.059], [2.446, 2.408, 11.838], [8.097, 5.47, 6.435], [7.036, 2.549, 12.201], [2.338, 1.19, 5.87], [6.442, 1.475, 9.83], [5.652, 2.505, 7.504], [5.622, 7.38, 9.721], [7.052, 6.622, 9.839], [10.098, 5.176, 12.703], [0.326, 8.301, 8.496], [8.232, 8.186, 11.858], [5.387, 7.601, 8.104], [7.51, 8.94, 7.037], [7.149, 0.025, 11.901], [3.834, 6.044, 12.813], [2.685, 3.723, 7.838], [7.8, 0.941, 7.628], [1.581, 3.56, 11.082], [9.202, 10.196, 5.482], [6.34, 1.314, 11.435], [0.176, 9.542, 5.813], [3.252, 6.254, 11.326], [9.549, 5.746, 5.734], [3.303, 1.234, 11.124], [10.115, 6.426, 11.661], [5.148, 8.707, 5.842], [6.307, 1.23, 8.275], [0.181, 9.492, 7.427], [1.754, 8.956, 10.979], [6.098, 4.98, 12.353], [9.612, 8.05, 9.551], [4.367, 6.483, 10.187], [7.347, 5.2, 9.154], [5.132, 10.328, 6.098], [8.577, 4.649, 12.902], [1.743, 5.409, 5.898], [5.978, 4.854, 8.34], [2.416, 4.938, 10.866], [0.517, 6.892, 7.705], [3.41, 1.657, 9.544], [4.963, 5.137, 13.487], [0.481, 6.482, 6.131], [0.49, 7.967, 5.346], [2.345, 2.781, 5.413], [3.814, 0.568, 5.553], [5.793, 8.577, 10.828], [1.62, 8.75, 9.371], [0.317, 3.908, 11.992], [2.765, 4.144, 6.268], [6.256, 7.944, 6.773], [7.746, 4.216, 10.366], [6.352, 8.712, 13.592], [8.501, 5.274, 8.01], [4.766, 1.179, 11.792], [6.557, 0.323, 5.435], [7.849, 10.387, 6.366], [6.827, 8.949, 12.076], [0.27, 9.006, 11.648], [1.267, 0.123, 5.241], [1.143, 2.868, 9.651], [5.297, 0.058, 7.724], [2.272, 2.344, 8.584], [1.971, 1.234, 7.454], [5.749, 4.013, 6.95], [7.004, 6.656, 6.155], [9.645, 7.908, 11.186], [9.95, 2.159, 23.324], [3.873, 9.274, 18.381], [9.692, 3.855, 19.504], [0.336, 5.55, 19.651], [9.761, 0.348, 19.845], [3.552, 3.908, 23.75], [2.109, 7.406, 22.229], [4.7, 5.656, 23.317], [5.784, 5.603, 19.65], [6.78, 9.217, 18.163], [6.755, 7.247, 16.543], [9.948, 5.658, 23.332], [5.95, 5.657, 21.732], [5.992, 0.406, 23.698], [0.282, 2.138, 19.657], [4.314, 9.468, 15.539], [8.8, 7.409, 23.759], [4.521, 7.328, 19.884], [8.803, 0.415, 23.759], [1.841, 0.404, 19.915], [8.801, 3.907, 23.754], [4.698, 9.153, 23.322], [0.245, 9.035, 19.625], [0.699, 9.151, 21.747], [5.053, 1.62, 15.542], [0.575, 5.679, 16.067], [10.253, 3.804, 16.253], [0.743, 3.91, 23.697], [7.112, 7.288, 19.89], [2.415, 3.819, 16.144], [1.803, 3.975, 20.136], [3.227, 9.155, 21.935], [1.496, 2.613, 18.174], [4.491, 4.056, 19.703], [2.982, 7.418, 18.395], [8.479, 2.159, 21.935], [0.743, 0.408, 23.697], [7.365, 7.408, 22.225], [6.886, 2.087, 18.03], [3.551, 7.406, 23.749], [9.95, 9.157, 23.334], [8.663, 3.77, 17.536], [8.478, 9.16, 21.948], [3.224, 5.656, 21.934], [8.183, 0.304, 18.374], [0.706, 2.157, 21.741], [6.966, 3.889, 20.16], [7.088, 0.49, 20.089], [0.698, 5.661, 21.745], [3.23, 2.155, 21.94], [5.992, 3.913, 23.697], [5.665, 2.257, 19.695], [3.552, 0.404, 23.753], [5.535, 9.104, 19.697], [7.607, 3.277, 15.851], [4.318, 3.692, 13.821], [9.504, 5.73, 17.685], [7.366, 0.409, 22.231], [1.803, 7.425, 20.068], [8.477, 5.659, 21.944], [5.991, 7.403, 23.693], [8.183, 7.411, 18.114], [7.363, 3.909, 22.225], [3.06, 3.936, 18.263], [4.698, 2.156, 23.33], [4.874, 3.936, 16.658], [5.952, 2.163, 21.747], [7.382, 0.285, 16.173], [0.742, 7.408, 23.707], [5.953, 9.152, 21.74], [2.114, 3.906, 22.224], [2.115, 0.405, 22.226], [1.69, 5.587, 18.123], [2.34, 0.528, 17.146], [4.453, 6.045, 17.805], [3.01, 0.056, 15.549], [1.444, 9.76, 15.091], [9.545, 1.834, 17.782], [4.573, 0.42, 20.035], [9.734, 7.285, 19.748], [1.34, 8.747, 17.937], [1.058, 8.462, 16.179], [2.228, 7.115, 16.218], [5.49, 5.862, 14.833], [6.64, 1.888, 16.201], [10.122, 7.522, 15.972], [5.73, 5.629, 16.553], [6.945, 5.187, 17.896], [2.63, 1.668, 14.885], [1.017, 2.233, 16.34], [9.283, 9.112, 18.061], [3.223, 0.456, 18.751], [4.011, 2.043, 18.362], [6.235, 9.036, 15.497], [3.9, 3.02, 15.352]]}, "structure_after_r2SCAN": {"cell_angstrom": [10.5, 10.5, 29.0], "elements": "Si O O O O O O Si O Si O O Si O Si Si O O O O O O O Si O Si Si Si O Si O O Si O Si O O O Si Si O O O O O O Si Si O O O O O O Si Si O O O O O Si Si O O O O Si O Si O Si Hf O O Hf O O Hf Hf Hf O O Hf O O Hf O O O O O O Hf Hf O O Hf O O O O O O O O Hf O O Hf O O Hf Hf O O Hf O O O O O O Hf O Hf O O O Hf O O O Hf Hf Hf Hf O O O O O Hf Hf O O O Ge O O O O O Ge O O Ge O Ge O O Sc O Ge O Sc Ge", "tags": "11101010101011101001100101010110001111101001011000011100110100110100000121111222111222112121221211121112111222122122121122212111121221212121222211111111111111111111111", "positions_angstrom": [[7.29, 4.034, 11.882], [2.505, 10.352, 11.332], [0.271, 5.249, 13.93], [4.388, 4.452, 6.126], [2.435, 7.659, 11.534], [7.135, 4.186, 6.059], [2.303, 2.49, 11.774], [8.097, 5.47, 6.435], [7.023, 2.477, 12.186], [2.338, 1.19, 5.87], [6.415, 1.384, 9.85], [5.652, 2.505, 7.504], [5.571, 7.326, 9.705], [7.006, 6.574, 9.874], [9.95, 5.112, 12.553], [0.326, 8.301, 8.496], [8.189, 8.245, 11.802], [5.387, 7.601, 8.104], [7.51, 8.94, 7.037], [6.944, -0.032, 12.045], [3.64, 5.86, 12.714], [2.685, 3.723, 7.838], [7.8, 0.941, 7.628], [1.414, 3.582, 10.949], [9.202, 10.196, 5.482], [6.246, 1.268, 11.454], [0.176, 9.542, 5.813], [3.123, 6.237, 11.237], [9.549, 5.746, 5.734], [3.209, 1.301, 11.137], [10.029, 6.438, 11.628], [5.148, 8.707, 5.842], [6.307, 1.23, 8.275], [0.181, 9.492, 7.427], [1.723, 8.985, 10.982], [5.902, 4.802, 12.168], [9.591, 8.064, 9.525], [4.291, 6.44, 10.144], [7.346, 5.182, 9.146], [5.132, 10.328, 6.098], [8.408, 4.691, 12.839], [1.743, 5.409, 5.898], [5.978, 4.854, 8.34], [2.183, 5.004, 10.731], [0.517, 6.892, 7.705], [3.394, 1.694, 9.563], [4.761, 4.897, 13.302], [0.481, 6.482, 6.131], [0.49, 7.967, 5.346], [2.345, 2.781, 5.413], [3.814, 0.568, 5.553], [5.725, 8.544, 10.784], [1.61, 8.758, 9.377], [0.049, 3.855, 11.73], [2.765, 4.144, 6.268], [6.256, 7.944, 6.773], [7.721, 4.145, 10.318], [6.235, 8.424, 13.515], [8.501, 5.274, 8.01], [4.668, 1.254, 11.809], [6.557, 0.323, 5.435], [7.849, 10.387, 6.366], [6.726, 8.867, 12.055], [0.234, 9.003, 11.635], [1.267, 0.123, 5.241], [1.056, 2.825, 9.547], [5.297, 0.058, 7.724], [2.272, 2.344, 8.584], [1.971, 1.234, 7.454], [5.749, 4.013, 6.95], [7.004, 6.656, 6.155], [9.599, 7.93, 11.154], [9.59, 1.77, 23.082], [3.555, 8.901, 18.145], [9.385, 3.499, 19.267], [0.028, 5.192, 19.408], [9.436, -0.028, 19.608], [3.192, 3.519, 23.508], [1.75, 7.018, 21.987], [4.341, 5.267, 23.075], [5.464, 5.224, 19.412], [6.437, 8.874, 17.892], [6.508, 6.867, 16.388], [9.589, 5.27, 23.09], [5.59, 5.268, 21.49], [5.632, 0.017, 23.456], [-0.041, 1.765, 19.391], [4.092, 9.148, 15.352], [8.441, 7.021, 23.517], [4.195, 6.961, 19.66], [8.444, 0.026, 23.517], [1.509, 0.026, 19.649], [8.442, 3.518, 23.512], [4.339, 8.765, 23.08], [-0.075, 8.664, 19.374], [0.34, 8.763, 21.505], [4.843, 1.299, 15.251], [0.363, 5.339, 15.874], [10.018, 3.468, 16.022], [0.384, 3.521, 23.455], [6.774, 6.93, 19.667], [2.184, 3.443, 15.913], [1.467, 3.579, 19.892], [2.868, 8.766, 21.693], [1.179, 2.238, 17.904], [4.167, 3.681, 19.464], [2.686, 7.042, 18.163], [8.12, 1.771, 21.693], [0.384, 0.02, 23.455], [7.006, 7.02, 21.983], [6.546, 1.692, 17.79], [3.192, 7.018, 23.507], [9.591, 8.769, 23.092], [8.416, 3.432, 17.296], [8.119, 8.772, 21.706], [2.864, 5.268, 21.692], [7.868, -0.062, 18.144], [0.347, 1.769, 21.499], [6.63, 3.497, 19.93], [6.748, 0.093, 19.851], [0.338, 5.273, 21.503], [2.871, 1.767, 21.698], [5.633, 3.525, 23.455], [5.334, 1.876, 19.447], [3.193, 0.016, 23.511], [5.211, 8.744, 19.45], [7.367, 2.928, 15.63], [4.116, 3.452, 13.613], [9.249, 5.393, 17.473], [7.007, 0.021, 21.989], [1.469, 7.037, 19.826], [8.118, 5.271, 21.702], [5.632, 7.014, 23.451], [7.897, 7.028, 17.922], [7.004, 3.521, 21.983], [2.747, 3.54, 18.028], [4.339, 1.768, 23.088], [4.625, 3.58, 16.439], [5.593, 1.774, 21.505], [7.165, -0.055, 15.958], [0.383, 7.02, 23.465], [5.593, 8.764, 21.498], [1.754, 3.518, 21.982], [1.756, 0.017, 21.984], [1.415, 5.209, 17.893], [2.047, 0.163, 16.869], [4.194, 5.695, 17.583], [2.774, -0.292, 15.286], [1.246, 9.373, 14.798], [9.216, 1.49, 17.582], [4.23, 0.048, 19.802], [9.411, 6.916, 19.549], [1.031, 8.373, 17.688], [0.841, 8.103, 15.91], [2.026, 6.768, 16.016], [5.327, 5.552, 14.658], [6.403, 1.537, 15.958], [9.904, 7.166, 15.708], [5.48, 5.256, 16.359], [6.685, 4.796, 17.699], [2.428, 1.327, 14.617], [0.785, 1.892, 16.037], [8.961, 8.731, 17.837], [2.898, 0.078, 18.492], [3.694, 1.664, 18.109], [6.012, 8.694, 15.406], [3.691, 2.694, 15.099]]}, "run_times": ["melt and quench of 2 cells with the learned potential PET-MAD, 64 runs (167 atoms): 2,068 to 11,118 s each on 4 vCPUs (AMD EPYC, Intel Xeon).", "r²SCAN relaxation, 128 runs (167 atoms): 99 to 1,210 s each on 16 vCPUs (AMD EPYC, Intel Xeon).", "HSE06 single point, 4 runs (167 atoms): 429 to 736 s each on 16 vCPUs (AMD EPYC)."]}